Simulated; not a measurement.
{"formula": "CuCl", "space_group": "F-43m", "property": "the elastic constants, and the bulk, shear and Young's moduli, in HSE06+D3", "method": {"name": "small strains in HSE06, starting from the crystal as relaxed in HSE06+D3", "program": "dft", "run_in": "HSE06+D3", "as_run": ["The DFT code strained the relaxed crystal in HSE06+D3. Its stresses are corrected for a coarse k-mesh by runs of r²SCAN+rVV10."], "in_general": "The crystal is relaxed in HSE06, with D3 dispersion if its ground state is in HSE06+D3 or has layers, chains or molecules, and strained slightly along each independent direction, in its magnetic order. Each cell's atoms are relaxed on a coarse k-mesh, and r²SCAN's change of stress on a fine one corrects for that, except in magnetic, correlated or nearly gapless insulators. The moduli are Hill's means at 0 K. The DFT code relaxes the crystal and each strained cell's atoms, and gives the stresses. Our own scripts combine them and fit the constants."}, "notes": ["The DFT code strained the relaxed crystal in HSE06+D3. Its stresses are corrected for a coarse k-mesh by runs of r²SCAN+rVV10."], "structure": {"cell": {"a": 5.351}, "sites": [["Cu", "4a", 0, 0, 0], ["Cl", "4c", 0.25, 0.25, 0.25]], "relaxed_in": "HSE06+D3", "starting_structure": "a measured one from the Crystallography Open Database"}, "values": {"bulk_modulus_in_HSE06+D3_in_GPa": 55, "shear_modulus_in_HSE06+D3_in_GPa": 9, "Young's_modulus_in_HSE06+D3_in_GPa": 26}, "notes_on_the_results": {"notes": ["Elastic constants in GPa (atoms relaxed under strains of about 1%): C₁₁ = 61.3, C₁₂ = 51.5, C₄₄ = 14.2.", "A polycrystal, by Hill's mean: bulk modulus 54.7 GPa, shear modulus 9.3 GPa, Young's modulus 26.4 GPa, Poisson's ratio 0.42.", "Held at the hybrid's lattice and not its own, and with its atoms relaxed, r²SCAN+rVV10 gives a bulk modulus of 56.3 GPa and a shear modulus of 8.7 GPa."]}, "run_times": {"this_calculation": ["r²SCAN+rVV10 relaxation in a fixed cell for the elastic constants, 3 runs (2 atoms, 11×11×11 k-mesh): from 6 s (1 step) to 29 s (3 steps) on 4 vCPUs (Intel Xeon), summing to 53 s.", "HSE06+D3 relaxation in a fixed cell for the elastic constants, 2 runs (2 atoms, 6×6×6 k-mesh, 3 steps): 17 to 58 s each on 16 vCPUs (Intel Xeon).", "r²SCAN+rVV10 single point for the elastic constants, 4 runs (2 atoms): from 2 s (6×6×6 k-mesh) to 15 s (11×11×11 k-mesh) on 4 vCPUs (Intel Xeon), summing to 32 s.", "Together these used 26 vCPU-minutes."]}}